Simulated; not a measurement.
{"property": "capture of carriers at a defect's level", "host": "α-quartz SiO₂", "formula": "SiO2", "space_group": "P3_221", "defect": "Zr on a site of Si next to an interstitial Li", "symbol": "Zr_Si–Li_i", "level": "(0/-1)", "series": ["Capture at the levels of Zr_Si–Li_i in α-quartz SiO₂", "Capture at the (0/-1) level of Zr_Si in α-quartz SiO₂, alone and with a neighbouring defect", "Capture at the (0/-1) level of Li_i in α-quartz SiO₂, alone and with a neighbouring defect"], "method": "Every value is calculated by DFT, and not measured, in our plane-wave PAW DFT code. Each is under its method's name: the screened hybrid HSE06; DD-r²SCAN, which is r²SCAN with a share of 1/ε∞ = 0.417 of unscreened exact exchange; the middle-range hybrid HISS; or plain r²SCAN, whose gap is too narrow. The cell has 144 sites, on r²SCAN's lattice, with one mean-value k-point and smooth cutoffs centred on 510 eV (HSE06 and HISS) and 540 eV (DD-r²SCAN and r²SCAN). Each charge's start came from a search of many sites, shapes and spins in r²SCAN and HSE06, on an earlier build. HSE06 relaxed those starts. To find two states that a downhill path joins, one charge's structure is then given the other charge and relaxed. Each method relaxed both states at those spins, and followed each along the line through the minima, with closed shells kept unpolarised. Lower electronic states were searched for at both minima's structures, and not at the other points. The points take a looser SCF tolerance than the default, which moved a test's energy by under 0.2 meV. Where the carrier leaves its orbital on the defect, the difference of the two curves is extended as a straight line. Levels have Kumagai and Oba's correction (Phys. Rev. B 89, 195205), and count from that method's own band edges. The ions beyond the cell are added, as a second vibration that a point charge displaces, to the relaxation energies, Huang–Rhys factors, light, barriers and cross-sections. Cross-sections follow Alkauskas, Yan and Van de Walle (Phys. Rev. B 90, 075202), on each method's anharmonic curves. All take HSE06's electron–phonon coupling with the bands within 26 meV of the edge, uncorrected for the cell's charge, and a point charge's Sommerfeld factor at HSE06's harmonic mean mass. That analysis is by our own code. There is no spin–orbit coupling, dispersion term, vibrational entropy or narrowing of the gap by vibrations.", "lab_check": {"result": "This kind missed most of the marks that were set before it was compared with measurements. Only its levels passed. The figures are HSE06's, mostly for Si, Ge and GaN, and no gate oxide or silicon nitride was checked.", "levels": "Passed in HSE06 and DD-r²SCAN, and missed in the other two. 55 of 57 were found, and missed by 0.13 eV on average (10% of the gap), and by up to 0.67. DD-r²SCAN's missed by 0.13, HISS's by 0.18 and r²SCAN's by 0.28. Differences within a host missed by 0.14 eV, which is 90% of their mean size, though those over 0.2 eV had the right sign in 93% of pairs. The only three in oxides (Ga₂O₃ and ZnO) were all about 0.4 eV too shallow (34 to 71% of their depth). HSE06's gaps of GaN and AlN are 8% too narrow, and the other hybrids' 5 to 16% too wide. Oxides' gaps may be further off.", "relaxation_energies": "Missed. 20 were too large by 0.17 eV on average (53% of the measured mean), as an offset and not a factor, and the other hybrids' were larger still. In GaN about 0.07 eV of that comes from how the measured ones are defined. Changes within a host were good to 28%, and those over 0.1 eV had the right sign in 96% of pairs. Ten phonon energies were 37% too low, largely as they leave out the ions beyond the cell.", "light": "Missed. All 16 energies were too low, by 0.45 eV on average (17%; DD-r²SCAN's missed by 12% and HISS's by 11%) and by up to 1.3 in ZnO, though changes over 0.2 eV within a host all had the right sign. Ten widths in GaN were within 11% on average, but their order was unreliable.", "cross_sections": "Missed badly. 30 of 44 got a value. The 16 that release under three times their relaxation energy were off by a median factor of 10, and by up to 10⁵. The other 14 were off by a median factor of about 6,000, and by up to 10¹⁰ or more, nearly all too low, as were all 7 at attractive centres.", "barriers": "Missed. The cross-sections' own had a value for only 11, which missed by 0.02 eV on average, or as much as their size. Of the 16 classical barriers on the curves, 8 were under 0.1 eV, and the rest were 0.12 to 2.3 eV. So a high barrier or a small cross-section here doesn't show that the real capture is slow."}, "known_error": "A random sample, of 69 levels of 25 defects, was repeated in HSE06 in a cell about twice as large, at one k-point. In gaps over 2 eV the levels moved by 0.3% of the gap on average, the relaxation energies by 1.5% of their mean and the barriers by 5% of theirs. In narrower gaps those were 1.3%, 7% and 27%, the last mostly in a few cases. Cross-sections typically moved under twofold, but at worst by over 10⁵ (in Ge). By the later, fuller set of those repeats, about one in nine distances between the minima, and one in seven Huang–Rhys factors, moved by 10% or more. Searching 26 crossings in all coordinates changed their barriers by about 20% of their mean, and lowered 5 by over 0.1 eV. In a small cell, VASP's HSE06 repeated 172 sums of the two relaxation energies to 0.3% of their mean in the wider gaps, and to 0.5% in the narrower. In one more it ended in another electronic state, and was 55% higher. A barrier that rests on an extended curve is rough. Searching 61 defects again, with three times the random moves, found a lower state at 7 of their 183 stable charges (4%).", "definitions": "Q is the mass-weighted distance along the straight line from the higher charge's minimum (x = 0) to the lower's (x = 1). A charge's relaxation energy is its energy at the other's structure above its own minimum. Its phonon energy is from the cell's curvature along Q about that minimum, and its Huang–Rhys factor counts the phonons in its relaxation. A barrier on the curves is the least classical energy at which the two states meet, with the carrier at its band's edge. Tunnelling or a crossing off the line can make a real activation energy far lower, and a repulsive centre's field adds to it. Marcus's is (released − λ)²/4λ, for the mean relaxation energy λ, where the two are within twofold. A capture is inverted if it releases more than the final charge's relaxation energy. Light's energies are vertical ones, between the level and that band's edge. They're given where they lie in the gap and both charges keep the carrier on the defect, and don't show that it glows. A width is at half height, for a Gaussian. It takes one vibration along the line for all those in the cell, and so is narrower than they would give wherever soft and stiff ones both take part. A cross-section is for direct capture by many phonons alone, into one final structure, and is the coefficient over √(3kT/m), with the density-of-states mass. It leaves out capture through excited or hydrogen-like states, other vibrations, Auger capture and light, so a real one can be far larger. The carrier is taken to be in its band, though many oxides trap holes by themselves. A host's atom between the sites, with an empty site beside it, has sometimes just swung aside by about 1 Å, with its bonds whole. A small v is a vacancy.", "notes_with_values_in_HSE06_unless_they_name_another_method": ["Some of these results are doubtful; see the notes after them."], "band_gap_eV": {"HSE06": 7.82, "DD-r²SCAN": 10.58, "HISS": 8.97, "r²SCAN": 6.61}, "level_above_valence_band_eV": {"HSE06": 6.33, "DD-r²SCAN": 8.47, "HISS": 7.3, "r²SCAN": 5.44}, "distance_between_the_minima_u½Å": {"HSE06": 10.55, "DD-r²SCAN": 10.92, "HISS": 10.84, "r²SCAN": 10.52}, "longest_move_of_an_atom_Å": {"HSE06": 1.58, "DD-r²SCAN": 1.63, "HISS": 1.63, "r²SCAN": 1.57}, "part_of_each_relaxation_energy_from_ions_beyond_the_cell_eV": 0.33, "states": [{"charge": 0, "net_spin_μB": 1, "structure_in_HSE06": "One Zr lies 0.43 Å from a 4-fold site of Si, with 4 O at 1.95 to 2.09 Å. One Li lies between the sites, with 4 O at 1.82 to 2.00 Å and 1 Si at 2.59 Å. Those two atoms are 2.92 Å apart.", "relaxation_energy_eV": {"HSE06": 3.59, "DD-r²SCAN": 4.1, "HISS": 3.96, "r²SCAN": 3.37}, "phonon_energy_meV": {"HSE06": 57, "DD-r²SCAN": 58, "HISS": 58, "r²SCAN": 58}, "Huang_Rhys_factor": {"HSE06": 60.0, "DD-r²SCAN": 67.0, "HISS": 65.0, "r²SCAN": 55.0}}, {"charge": -1, "net_spin_μB": 0, "structure_in_HSE06": "One O lies between the sites, with 1 Si at 1.76 Å and 1 Zr at 1.87 Å. One Zr lies 0.65 Å from a 4-fold site of Si, with 4 O at 1.87 to 2.18 Å. One Li lies between the sites, with 4 O at 1.85 to 2.05 Å. A 2-fold site of O is empty, 1.81 Å from the O, 1.15 Å from the Zr and 3.53 Å from the Li.", "relaxation_energy_eV": {"HSE06": 2.48, "DD-r²SCAN": 2.52, "HISS": 2.61, "r²SCAN": 2.2}, "phonon_energy_meV": {"HSE06": 41, "DD-r²SCAN": 41, "HISS": 41, "r²SCAN": 39}, "Huang_Rhys_factor": {"HSE06": 56.0, "DD-r²SCAN": 57.0, "HISS": 58.0, "r²SCAN": 50.0}}], "electron_capture": {"reaction": "Zr_Si–Li_i(0) + e⁻ → Zr_Si–Li_i(-1)", "centre": "neutral", "energy_released_eV": {"HSE06": 1.49, "DD-r²SCAN": 2.11, "HISS": 1.67, "r²SCAN": 1.17}, "barrier_rests_on_an_extended_curve_in": "r²SCAN", "Marcus's_barrier_eV": {"HSE06": 0.2, "DD-r²SCAN": 0.11, "HISS": 0.2, "r²SCAN": 0.23}, "absorbed_light_that_frees_the_carrier_eV": {"HSE06": 5.08, "DD-r²SCAN": 6.21, "HISS": 5.63, "r²SCAN": 4.54}, "direct_multiphonon_cross_section_at_300_K_cm²": {"HSE06": "under 1e-24", "DD-r²SCAN": 9.7e-16, "HISS": 1.4e-23, "r²SCAN": "under 1e-24"}, "in_HSE06": {"coupling_eV_per_u½Å": 0.043, "coupling_taken_at": "Zr_Si–Li_i(-1)", "Sommerfeld_factor_at_300_K": 1.0}}, "hole_capture": {"reaction": "Zr_Si–Li_i(-1) + h⁺ → Zr_Si–Li_i(0)", "centre": "attractive", "energy_released_eV": {"HSE06": 6.33, "DD-r²SCAN": 8.47, "HISS": 7.3, "r²SCAN": 5.44}, "barrier_on_the_curves_eV": {"HSE06": "not found, as too few points count", "DD-r²SCAN": "over 2.5", "HISS": "not found, as too few points count"}, "Marcus's_barrier_eV": {"HSE06": 0.89, "DD-r²SCAN": 2.01, "HISS": 1.23, "r²SCAN": 0.63}, "emitted_light_eV": {"HSE06": 2.74, "DD-r²SCAN": 4.37, "HISS": 3.34, "r²SCAN": 2.07}, "its_width_at_0_K_eV": {"HSE06": 0.54, "DD-r²SCAN": 0.55, "HISS": 0.55, "r²SCAN": 0.53}, "doubts_on_the_cross_section": "The coupling along the line is very weak, as it is where symmetry forbids it, so other vibrations, or a band just past the edge, may carry the capture. In r²SCAN the curves cross close to the minimum at which the coupling was taken, where a coupling that is linear in the move vanishes, so the cross-section may be off tenfold or more, mostly by being too small. An attractive centre often captures much faster through its hydrogen-like states.", "direct_multiphonon_cross_section_at_300_K_cm²": {"DD-r²SCAN": "under 1e-24", "r²SCAN": 1.3e-24}, "in_HSE06": {"coupling_eV_per_u½Å": 0.0035, "coupling_taken_at": "Zr_Si–Li_i(-1)", "Sommerfeld_factor_at_300_K": 63.0}}, "agreement_between_methods": {"the_level_lies": {"in the gap's upper half": "HSE06, DD-r²SCAN, HISS and r²SCAN"}, "the_lower_barrier_on_the_curves_is": {"the electron's": "DD-r²SCAN and r²SCAN"}, "the_electron's_capture_is": {"not inverted": "HSE06, DD-r²SCAN, HISS and r²SCAN"}, "the_hole's_capture_is": {"inverted": "HSE06, DD-r²SCAN, HISS and r²SCAN"}, "range_of_λ_among_the_hybrids_as_percent_of_its_mean": 9}, "atoms_in_HSE06": {"orbital_that_takes_the_carrier": "By Löwdin's projections at x = 0.5 and one k-point, which can make like atoms differ, it has 35% on Si2 (mostly p), 33% on Zr1 (mostly d), 11% on O4 (mostly p) and 6% on O8 (mostly p), and 2% on the half of the atoms that is furthest from the defect.", "bonds_and_near_distances_that_change_most_Å_from_0_to_-1": ["Si2–O4 1.589 → 3.066", "O4–Si3 3.173 → 1.759", "Si3–O11 1.617 → 1.738", "O1–Zr1 2.089 → 2.182", "O4–Zr1 1.955 → 1.874", "Si1–Li1 2.593 → 2.658"], "columns": "atom | place at x = 0, in Å from the defect's middle | move to x = 1, in Å | moments at x = 0 and 1, in μB | Bader charges likewise", "nearest_atoms": ["Zr1 | -1.46 -0.01 -0.01 | -0.14 -0.25 0.00 | 0.74 0.00 | 2.21 2.52", "Li1 | 1.46 0.01 0.01 | -0.13 0.00 -0.02 | 0.01 0.00 | 0.89 0.90", "O2 | 0.18 -0.72 1.08 | -0.16 0.00 0.05 | 0.04 0.00 | -1.60 -1.56", "O3 | -2.42 1.57 0.64 | 0.23 0.01 -0.20 | 0.02 0.00 | -1.54 -1.53", "O4 | -2.48 -1.55 -0.64 | -0.44 0.27 1.50 | 0.02 0.00 | -1.54 -1.40", "O5 | 3.00 -1.05 -0.66 | -0.05 0.01 -0.03 | 0.00 0.00 | -1.69 -1.69", "O6 | 3.02 1.08 0.65 | -0.10 0.02 -0.03 | 0.00 0.00 | -1.69 -1.69", "Si1 | 4.05 0.01 -0.02 | -0.07 0.02 -0.01 | 0.00 0.00 | 3.34 3.34", "Si2 | -2.19 -2.50 -1.88 | 0.21 0.33 -0.05 | 0.01 0.00 | 3.33 2.01", "O7 | -3.02 -1.86 2.40 | -0.30 -0.08 0.67 | 0.01 0.00 | -1.69 -1.67", "O8 | -0.64 -2.50 -2.34 | 0.05 -0.16 -0.34 | 0.00 0.00 | -1.68 -1.68", "O9 | -3.04 -2.02 -3.17 | 0.04 0.20 -0.02 | 0.00 0.00 | -1.68 -1.69", "Si3 | -4.48 -2.12 1.75 | 0.18 0.18 -0.03 | 0.00 0.00 | 3.35 3.36", "O10 | -2.65 -3.96 -1.35 | 0.08 0.38 0.05 | 0.00 0.00 | -1.67 -1.68", "O11 | -5.48 -2.59 2.93 | -0.08 -0.02 -0.22 | 0.00 0.00 | -1.67 -1.66"]}, "curves_in_HSE06": {"columns": "x | Q in u½Å | the cell's energy in eV above its own minimum, of Zr_Si–Li_i(0) | of Zr_Si–Li_i(-1). Brackets mark a point that the curve leaves out, as one charge's electrons are changing their state there or before it, and a dash one that wasn't obtained.", "points": ["-0.21 | -2.22 | 2.625 | 4.781", "-0.16 | -1.70 | 1.425 | 3.592", "-0.11 | -1.16 | 0.622 | 2.793", "-0.07 | -0.70 | 0.208 | 2.376", "0.00 | 0.00 | 0.000 | 2.145", "0.10 | 1.06 | 0.354 | 2.397", "0.20 | 2.11 | 1.133 | 2.927", "0.30 | 3.17 | 1.871 | 3.241", "0.40 | 4.22 | 2.273 | 3.102", "0.50 | 5.28 | 2.481 | 2.619", "0.60 | 6.33 | 2.618 | 1.980", "0.70 | 7.39 | 2.707 | 1.304", "0.80 | 8.44 | 2.780 | 0.673", "0.90 | 9.50 | 2.918 | 0.193", "1.00 | 10.55 | 3.257 | 0.000", "1.16 | 12.19 | 4.548 | 0.623", "1.23 | 12.95 | (5.518) | 1.420", "1.30 | 13.71 | – | 2.617"]}, "host_crystal": {"primitive_cell_Å": ["4.9192 0.0000 0.0000", "-2.4596 4.2602 0.0000", "0.0000 0.0000 5.4160"], "supercell_matrix": [[-2, 1, 0], [-2, -3, 0], [2, 1, 2]], "nearest_image_Å": 13, "means_over_directions_in_r²SCAN": {"optical_permittivity": 2.4, "static_permittivity": 4.5, "mean_longitudinal_optical_phonon_meV": 124}, "masses_of_one_band_and_valley_in_HSE06": {"electron": {"density_of_states": 0.49, "harmonic_mean": 0.49}, "hole": {"density_of_states": 4.2, "harmonic_mean": 3.0}}}, "notes_on_the_results": {"notes_with_values_in_HSE06_unless_they_name_another_method": ["At the other charge's structure Zr_Si–Li_i(-1) has a lower electronic state than the one whose values are given: by 0.18 eV in HSE06 (net spin 0 μB), 0.14 eV in DD-r²SCAN (net spin 0 μB), 0.16 eV in HISS (net spin 0 μB) and 0.15 eV in r²SCAN (net spin 0 μB).", "When the lowest Zr_Si–Li_i(-1) was given a hole, it relaxed to a state 0.20 eV above the lowest Zr_Si–Li_i(0).", "In HSE06, DD-r²SCAN, HISS and r²SCAN a curve has a hump between the minima, so the straight line is a poor path, and its barriers, phonon energies and cross-sections may be far off.", "In r²SCAN the relaxation energy of Zr_Si–Li_i(-1) is from a calculated point that the curves leave out, where the carrier has partly spread. The extended curve passes above it, at 2.47 eV, since the spreading lowers that point and the extension can overshoot, so the electron's barrier is rough.", "A level that involves a strongly relaxed state can depend on the cell. "]}, "run_times": ["HSE06 relaxation and search for lower electronic states in our DFT code, 4 runs (145 atoms): 17 to 39 s each on one H100.", "HSE06 in our DFT code: both charges' relaxations, the points of both curves, and the searches for lower electronic states (145 atoms): 181 s on one H100.", "HSE06 relaxation of the perfect supercell, and band edges in the primitive cell, in our DFT code (144 atoms): 15 s on one H200.", "HSE06 electron–phonon couplings with the band edges in our DFT code (145 atoms): 126 s on one H100.", "DD-r²SCAN in our DFT code: both charges' relaxations, the points of both curves, and the searches for lower electronic states (145 atoms): 280 s on one H100.", "DD-r²SCAN relaxation of the perfect supercell, and band edges in the primitive cell, in our DFT code (144 atoms): 14 s on one H200.", "HISS in our DFT code: both charges' relaxations, the points of both curves, and the searches for lower electronic states (145 atoms): 253 s on one H100.", "HISS relaxation of the perfect supercell, and band edges in the primitive cell, in our DFT code (144 atoms): 24 s on one H200.", "r²SCAN in our DFT code: both charges' relaxations, the points of both curves, and the searches for lower electronic states (145 atoms): 775 s on 32 vCPUs (AMD EPYC 9755).", "r²SCAN relaxation of the perfect supercell, and band edges in the primitive cell, in our DFT code (144 atoms): 10 s on 32 vCPUs (AMD EPYC)."]}